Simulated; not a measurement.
{"formula": "Ti2FeRh2CuAl2", "space_group": "P-4m2", "property": "Bader charges", "method": {"name": "r²SCAN, with Bader's analysis of the density", "program": "our DFT code", "known_error": "In our tests on over 100 crystals, our DFT code's and VASP's mean charges of an element differed by 0.01 e in the median, and by about 0.3 e at most, in perchlorates, where our DFT code's match a calculation with all the electrons."}, "notes": ["Sites are numbered by element in the order of the structure's list, and are given only where an element's atoms differ by 0.05 e or more.", "A Bader charge is not an oxidation state: in a salt it's usually smaller, and in an alloy it also counts how the atoms share the space.", "Our own script averages the atoms' charges, and gives any maximum of the density on a bond between two like atoms of a non-metal or metalloid to those atoms.", "Electrons between the atoms, as in an electride, count as an atom's unless the density has a maximum there.", "The remaining notes are on the crystal's structure and ground state.", "r²SCAN puts the magnetic metals Cr, Fe and Co too low in energy beside many of their compounds, so one that has been made can seem unstable, most of all where that element is among its competing phases.", "r²SCAN can give a metal moments that are too large, or that the real one lacks, and can choose the wrong order."], "structure": {"cell": {"a": 4.24, "c": 6.038}, "sites": [["Ti", "2g", 0, 0.5, 0.2414], ["Fe", "1a", 0, 0, 0], ["Rh", "1b", 0.5, 0.5, 0], ["Rh", "1d", 0, 0, 0.5], ["Cu", "1c", 0.5, 0.5, 0.5], ["Al", "2g", 0, 0.5, 0.7509]], "relaxed_in": "r²SCAN", "starting_structure": "a calculated one from the Open Quantum Materials Database"}, "values": {"mean_charges_e": {"Ti": 1.43, "Fe": -0.82, "Rh": -2.23, "Cu": -0.81, "Al": 1.62}, "charges_of_unlike_sites_e": {"Rh1": -2.29, "Rh2": -2.18}, "mean_basin_volumes_Å3": {"Ti": 9.3, "Fe": 15.2, "Rh": 22.6, "Cu": 15.2, "Al": 7.1}}, "ground_state": {"method": "r²SCAN", "program": "our DFT code", "energy_above_hull_meV_per_atom": 12, "magnetic_order": "antiferromagnetic"}, "run_times": {"this_property": ["Our DFT code, r²SCAN single point with Bader charges (16 atoms, 400 k-points, spin-polarised): 1.7 min on 16 vCPUs (AMD EPYC)."]}}